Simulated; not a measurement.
{"formula": "C11H17NO", "space_group": "C2", "property": "relaxed structure and formation energy", "method": {"name": "r²SCAN+rVV10", "program": "dft", "known_error": "On molecular and organic crystals with hydrogen in our tests, none with a Hubbard U, it put 14 formation energies 0.1 eV per atom below their measured enthalpies, and made volumes 5% too small, on average. Its competing phases and elements may have used any of our builds. Put on one zero, their energies agreed within 0.13 meV per atom in nine of ten, but about one magnetic run in fifty ended in another state."}, "notes": ["The hull is built from a list of measured and predicted phases of these elements, in the same method. Most of those were relaxed by a learned potential and then loosely by DFT, which in a few left the potential's cell as it was.", "The formation energy leaves out zero-point energy, which matters with so much hydrogen.", "The cohesive energy is relative to free atoms, and not to free molecules.", "An organic compound can lie far above the hull and still keep, since its bonds change only over high barriers.", "The groups are judged by their atoms' distances, and leave out bonds to metals.", "A label such as C1 counts that element's sites, in the structure's order.", "The formation energy is relative to graphite, H₂ molecules, O₂ molecules and N₂ molecules.", "Our list of phases has no other structure of this formula, so none was compared.", "In a crystal of molecules, the gap in r²SCAN+rVV10 was typically 35 to 45% narrower than by G₀W₀ in our tests."], "values": {"formation_energy_eV_per_atom": -0.151, "energy_above_hull_meV_per_atom": 135, "cohesive_energy_eV_per_atom": 4.56, "band_gap_eV": 4.0, "gap_is_direct": false, "least_direct_gap_eV": 4.01, "density_g_per_cm3": 1.21, "volume_Å3_per_atom": 8.23, "magnetic_order": "none", "covalent_groups_of_non_metals_per_formula_unit": {"C11H17NO": 1}, "dimensions_of_bonding": 0, "is_polar": true, "nearest_neighbours_Å": {"H–O": 1.01, "C–H": 1.08, "C–C": 1.39, "C–N": 1.46}, "neighbours": {"C1 and C2": "3 H at 1.09 to 1.10 Å and 1 N at 1.46 Å", "C3": "3 H at 1.09 Å and 1 C at 1.53 Å", "C4, C5, C6, C8 and C10": "1 H at 1.08 to 1.09 Å and 2 C at 1.39 to 1.40 Å (C–C–C 119 to 121°)", "C7": "1 H at 1.10 Å, 1 N at 1.48 Å and 2 C at 1.53 and 1.54 Å", "C9": "3 C (1 at 1.39, 1 at 1.40 and 1 at 1.52 Å)", "C11": "1 H at 1.10 Å, 1 O at 1.41 Å and 2 C at 1.52 and 1.54 Å", "H1, H2, H3, H4, H5, H6, H7, H8, H9, H10, H11, H12, H13, H14, H15 and H17": "1 C at 1.08 to 1.10 Å", "H16": "1 O at 1.01 Å, facing 1 N at 1.71 Å (O–H···N 176°)", "O": "1 H at 1.01 Å and 1 C at 1.41 Å", "N": "3 C (2 at 1.46 and 1 at 1.48 Å)"}, "lowest_mixture_of_other_formulas": [{"formula": "CH4", "space_group": "I-43m", "share_of_atoms": 0.5, "formation_energy_eV_per_atom": -0.258, "structure_is_from": "the Materials Project"}, {"formula": "C", "share_of_atoms": 0.267}, {"formula": "NH3·H2O", "space_group": "Pbca", "share_of_atoms": 0.233, "formation_energy_eV_per_atom": -0.675}], "energy_above_that_mixture_meV_per_atom": 135}, "structure": {"cell": {"a": 16.202, "b": 5.903, "c": 11.077, "beta": 111.15}, "sites": [["C", "4c", 0.0725, 0, 0.3614], ["C", "4c", 0.0869, 0.6193, 0.4375], ["C", "4c", 0.0936, 0.619, 0.1761], ["C", "4c", 0.117, 0.3113, 0.8587], ["C", "4c", 0.1223, 0.1255, 0.9386], ["C", "4c", 0.1572, 0.3042, 0.7671], ["C", "4c", 0.1625, 0.7409, 0.2893], ["C", "4c", 0.1676, 0.9327, 0.9254], ["C", "4c", 0.2027, 0.111, 0.7532], ["C", "4c", 0.2067, 0.9249, 0.8324], ["C", "4c", 0.2504, 0.6082, 0.343], ["H", "4c", 0.0088, 0.9644, 0.2837], ["H", "4c", 0.0216, 0.5772, 0.3652], ["H", "4c", 0.0328, 0.7185, 0.137], ["H", "4c", 0.0584, 0.0524, 0.4467], ["H", "4c", 0.0773, 0.6753, 0.5255], ["H", "4c", 0.0775, 0.4535, 0.2055], ["H", "4c", 0.0821, 0.4628, 0.8681], ["H", "4c", 0.0918, 0.132, 1.0112], ["H", "4c", 0.1056, 0.1392, 0.3326], ["H", "4c", 0.1187, 0.5911, 0.0983], ["H", "4c", 0.1281, 0.4686, 0.4583], ["H", "4c", 0.1538, 0.4509, 0.7063], ["H", "4c", 0.1742, 0.7882, 0.9886], ["H", "4c", 0.179, 0.9031, 0.2554], ["H", "4c", 0.2082, 0.1999, 0.5701], ["H", "4c", 0.2165, 0.8521, 0.537], ["H", "4c", 0.2419, 0.7747, 0.8219], ["O", "4c", 0.2358, 0.3849, 0.3769], ["N", "4c", 0.1308, 0.8022, 0.395]], "relaxed_in": "r²SCAN+rVV10", "before_relaxation": {"source": "a measured one from the Crystallography Open Database", "space_group": "C2", "cell": {"a": 16.508, "b": 6.11, "c": 11.165, "beta": 110.21}, "sites": [["C", "4c", 0.0765, 0, 0.3603], ["C", "4c", 0.0882, 0.6326, 0.4372], ["C", "4c", 0.0972, 0.6221, 0.1791], ["C", "4c", 0.1179, 0.2959, 0.8598], ["C", "4c", 0.1228, 0.1147, 0.9352], ["C", "4c", 0.1588, 0.2965, 0.7695], ["C", "4c", 0.164, 0.7435, 0.2895], ["C", "4c", 0.1673, 0.9325, 0.9199], ["C", "4c", 0.2038, 0.1138, 0.7532], ["C", "4c", 0.2071, 0.9305, 0.8284], ["C", "4c", 0.2498, 0.6177, 0.3432], ["H", "4c", 0.0206, 0.9658, 0.288], ["H", "4c", 0.0292, 0.6028, 0.376], ["H", "4c", 0.0425, 0.7088, 0.147], ["H", "4c", 0.0629, 0.0518, 0.436], ["H", "4c", 0.0791, 0.6878, 0.515], ["H", "4c", 0.0827, 0.4848, 0.204], ["H", "4c", 0.0885, 0.4268, 0.867], ["H", "4c", 0.0926, 0.1148, 0.998], ["H", "4c", 0.1107, 0.1248, 0.339], ["H", "4c", 0.1207, 0.5998, 0.1073], ["H", "4c", 0.1247, 0.5108, 0.455], ["H", "4c", 0.1564, 0.4248, 0.721], ["H", "4c", 0.1705, 0.8008, 0.969], ["H", "4c", 0.1774, 0.8858, 0.2596], ["H", "4c", 0.2129, 0.1958, 0.5835], ["H", "4c", 0.2246, 0.8768, 0.548], ["H", "4c", 0.2352, 0.8018, 0.816], ["O", "4c", 0.2348, 0.4028, 0.3791], ["N", "4c", 0.1325, 0.8079, 0.3947]]}}, "measured": ["Measured at 193 K: a = 16.508 Å, b = 6.110 Å, c = 11.165 Å and β = 110.21° (Zeitschrift für Kristallographie - New Crystal Structures 220, 437, 2005; COD 8101817). The relaxed volume is 6.5% smaller. In the measured cell, the relaxed fractional coordinates put every atom but H within 0.11 Å of its measured place, and every H within 0.26 Å. A measured place of H is often rough, above all where it was found with X-rays, which hardly see H and put it too near the atom that it is bonded to."], "notes_on_the_results": {"notes": ["DFT reaches this structure both by itself and after a learned potential has taken the relaxation's first steps. No distortion of lower symmetry was looked for, except any that an order of spins or orbitals brings, so the crystal may be unstable against one.", "Its volume ends 7% smaller than in the measured structure from which it began. The calculation leaves out thermal and zero-point expansion.", "The strongest bonds, judged by their lengths, form separate C₁₁H₁₇ON groups, and the shortest contact between those is H–N at 1.71 Å. Between atoms other than H it is O–N at 2.71 Å.", "No moments survive from a start with parallel spins.", "The band gap is indirect, from the zone-boundary point k = (0, 0, 0.5) to Γ. The least direct gap lies at the zone-boundary point k = (0, 0, 0.5). Here k is in the reciprocal axes of the conventional cell."]}, "run_times": {"relaxation_and_ground_state": ["The learned potential PET-MAD, first guess at the structure, which DFT may not use (60 atoms): 45 s on 4 vCPUs (AMD EPYC).", "r²SCAN+rVV10 single point, 2 runs (60 atoms, 20 k-points, spin-polarised): 16 to 17 s each on 16 vCPUs (AMD EPYC).", "r²SCAN+rVV10 relaxation, 4 runs (60 atoms): from 18 s (16 k-points, 6 steps) to 35 s (20 k-points, 13 steps) on 16 vCPUs (AMD EPYC), summing to 98 s.", "r²SCAN+rVV10 single point with band energies, 3 runs (60 atoms, 24 k-points): from 12 s (bands at 15 k-points) to 23 s (bands at 62 k-points) on 16 vCPUs (AMD EPYC), summing to 57 s.", "Together these used 53 vCPU-minutes."]}}